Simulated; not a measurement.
{"formula": "C6H14Cl2N2O2Pt", "space_group": "Pc", "property": "orbital make-up of the electronic states", "method": {"name": "r²SCAN+rVV10, with Löwdin's projections of the states", "program": "our DFT code", "known_error": "In our tests on 61 crystals, our DFT code and VASP agreed within 0.05 eV on a centre and 1 point on a share nine times in ten, but another choice of orbitals often changes a share by 10 to 60% of itself, and typically moves a centre by 0.1 eV, or by 0.3 for an early metal's d and 0.7 for a metal's p."}, "notes": ["Our DFT code projects the states on free atoms' orbitals, made orthogonal by Löwdin's method, and our own script averages over energy, so counts and shares are approximate.", "A shell's centre is the mean energy of the middle 80% of its filled states, over all its element's atoms, and its marks are the means around their 10% and 90% points. Its count includes its share of the bonds, so a formally empty shell has one too.", "Energies are from the valence-band top, and states are counted down to −12 eV. A shell may have gaps between its marks, so its centre is a mean and needn't be a level. Weight in a distant band can pull a mark far out, and the centre too.", "The shares of the highest filled and the lowest empty state are means over any states that are degenerate with them. Those within 0.3 eV can differ, since a flatter band nearby can outweigh that state.", "The rest of the states lies in shells that aren't named, such as most elements' outer s, or in no orbital, as between the atoms. Most metals' empty p shells aren't projected on, so their neighbours' counts and shares take in part of that weight.", "These states are calculated without spin–orbit coupling, which would split Pt 5d.", "The remaining notes are on the crystal's structure and ground state.", "In a crystal of molecules, the gap in r²SCAN+rVV10 was typically 35 to 45% narrower than by G₀W₀ in our tests.", "With spin–orbit coupling a gap in r²SCAN+rVV10 is usually too narrow, so it needn't be nearer the real one than the gap without."], "caution": "Some of these results are doubtful; see the notes after them.", "structure": {"cell": {"a": 4.238, "b": 10.364, "c": 12.509, "beta": 103.48}, "sites": [["N", "2a", 0, 0.1143, 0], ["N", "2a", 0.3489, 0.2905, 0.2869], ["H", "2a", 0.0808, 0.2003, 0.3741], ["H", "2a", 0.0963, 0.2431, 0.5713], ["H", "2a", 0.1944, 0.4341, 0.7968], ["H", "2a", 0.241, 0.4418, 0.4703], ["H", "2a", 0.3854, 0.2973, 0.9666], ["H", "2a", 0.4359, 0.2198, 0.8458], ["H", "2a", 0.3986, 0.3422, 0.6518], ["H", "2a", 0.504, 0.195, 0.5965], ["H", "2a", 0.6319, 0.3814, 0.4843], ["H", "2a", 0.6351, 0.3802, 0.2163], ["H", "2a", 0.687, 0.0082, 0.4249], ["H", "2a", 0.8653, 0.3963, 0.8565], ["H", "2a", 0.9165, 0.3131, 0.7379], ["H", "2a", 0.9466, 0.0851, 0.836], ["Pt", "2a", 0.1712, 0.2002, 0.1463], ["C", "2a", 0.0437, 0.3559, 0.8156], ["C", "2a", 0.0581, 0.144, 0.907], ["C", "2a", 0.256, 0.2555, 0.8889], ["C", "2a", 0.262, 0.2752, 0.3774], ["C", "2a", 0.3438, 0.2787, 0.5805], ["C", "2a", 0.3811, 0.3516, 0.4786], ["O", "2a", 0.5748, 0.3867, 0.2876], ["O", "2a", 0.7922, -0.0106, 0.5019], ["Cl", "2a", 0.4214, 0.0153, 0.226], ["Cl", "2a", 0.9091, 0.3923, 0.0866]], "relaxed_in": "r²SCAN+rVV10", "starting_structure": "a measured one from the Crystallography Open Database"}, "values": {"filled_shells": {"N 2p": {"electrons_per_atom": 3.2, "centre_eV": -6.48, "lower_mark_eV": -10.4, "upper_mark_eV": -2.0}, "H 1s": {"electrons_per_atom": 0.7, "centre_eV": -5.66, "lower_mark_eV": -10.9, "upper_mark_eV": -2.9}, "Pt 5d": {"electrons_per_atom": 8.5, "centre_eV": -1.74, "lower_mark_eV": -5.5, "upper_mark_eV": -0.1}, "C 2p": {"electrons_per_atom": 3.0, "centre_eV": -4.98, "lower_mark_eV": -9.0, "upper_mark_eV": -2.4}, "O 2p": {"electrons_per_atom": 4.5, "centre_eV": -5.14, "lower_mark_eV": -10.2, "upper_mark_eV": -1.4}, "Cl 3p": {"electrons_per_atom": 5.5, "centre_eV": -2.29, "lower_mark_eV": -4.5, "upper_mark_eV": -0.4}}, "shares_within_0.3_eV_of_the_valence_band_top_percent": {"Pt 5d": 54, "Cl 3p": 38, "C 2p": 3, "O 2p": 1, "N 2p": 1, "H 1s": 1, "the rest": 2}, "shares_within_0.3_eV_of_the_conduction_band_bottom_percent": {"Pt 5d": 36, "Cl 3p": 23, "N 2p": 11, "C 2p": 10, "H 1s": 3, "O 2p": 2, "the rest": 15}, "shares_of_the_highest_filled_state_percent": {"Pt 5d": 57, "Cl 3p": 38, "C 2p": 1, "N 2p": 1, "the rest": 3}, "shares_of_the_lowest_empty_state_percent": {"Pt 5d": 34, "Cl 3p": 21, "C 2p": 12, "N 2p": 12, "H 1s": 5, "O 2p": 2, "the rest": 15}}, "ground_state": {"method": "r²SCAN+rVV10", "program": "our DFT code", "energy_above_hull_meV_per_atom": 320, "magnetic_order": "none"}, "notes_on_the_results": {"notes": ["What a shell has below the lowest energy that is counted, as in the 2s bands of N, O and F, is left out, so its count can be short. That limit may run through a band here, so the marks and centres of N 2p, H 1s and O 2p may depend on it.", "The remaining notes are on the crystal's structure and ground state.", "The crystal's relaxation moved far from the starting structure.", "Its volume ends 6% smaller than in the measured structure from which it began. The calculation leaves out thermal and zero-point expansion."]}, "run_times": {"this_property": ["Our DFT code, r²SCAN+rVV10 single point with density of states (54 atoms, 54 k-points, 390-point k-mesh for the density of states): 6.6 min on 16 vCPUs (Intel Xeon)."]}}